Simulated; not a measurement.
{"formula": "Cu3Mg(OH)6Cl2", "space_group": "P-3m1", "property": "sound speeds, the Debye temperature, and rough estimates of the thermal conductivity", "method": {"name": "Christoffel's equation for sound, starting from the crystal as relaxed in r²SCAN", "program": "VASP 6.6.1", "run_in": "r²SCAN", "by_quantity": ["Debye temperature, longitudinal speed of sound, transverse speed of sound: r²SCAN, from the elastic constants"], "in_general": "The elastic constants, from strained cells in the ground state's own method, give the speeds and the Debye temperature. Cahill's model gives the conductivity of a glass, and Slack's formula a rough one for the crystal, with no scattering calculated and the anharmonicity guessed from Poisson's ratio. In our test on 51 measured crystals, with r²SCAN's elastic constants, Slack's was typically off by a factor of 2.6, either way. The ground state's own program gives the stresses. Our own scripts fit the elastic constants to them, and apply the published formulas.", "caveats": ["r²SCAN has no long-range dispersion forces, so any speed that rests on contacts between neutral layers, chains or molecules is unsure."]}, "notes": ["r²SCAN has no long-range dispersion forces, so any speed that rests on contacts between neutral layers, chains or molecules is unsure."], "structure": {"cell": {"a": 6.215, "c": 5.768}, "sites": [["Cu", "3e", 0.5, 0, 0], ["Mg", "1a", 0, 0, 0], ["O", "6i", 0.1755, 0.8245, 0.1565], ["H", "6i", 0.2001, 0.7999, 0.3188], ["Cl", "2d", "1/3", "2/3", 0.6266]], "relaxed_in": "r²SCAN", "starting_structure": "a measured one from the Crystallography Open Database"}, "values": {"longitudinal_sound_speed_of_a_polycrystal_in_km/s": 5.08, "shear_sound_speed_of_a_polycrystal_in_km/s": 2.9, "Debye_mean_of_the_sound_speeds_in_km/s": 3.17, "highest_sound_speed_in_any_direction_in_km/s": 5.81, "lowest_sound_speed_in_any_direction_in_km/s": 2.46, "acoustic_impedance_of_a_polycrystal_in_MRayl": 17.0, "Debye_temperature_from_the_elastic_constants_in_K": 429, "least_lattice_thermal_conductivity_at_300_K_by_Cahill's_model_in_W/(m_K)": 1.09, "lattice_thermal_conductivity_at_300_K_by_Slack's_formula_in_W/(m_K)": 2.4}, "notes_on_the_results": {"notes": ["Sound, from the elastic constants by VASP's r²SCAN: in a polycrystal 5.08 km/s lengthwise and 2.90 in shear, from a bulk modulus of 48.8 GPa, a shear modulus of 28.1 GPa and a density of 3.34 g/cm³. Its acoustic impedance is 17.0 MRayl.", "The three waves' speeds in km/s are 5.81, 3.37 and 2.46 along a; 4.41, 2.46 and 2.46 along c. Over all directions they range from 2.46 to 5.81.", "Debye temperature: 429 K, from a mean speed of 3.17 km/s, which is over the single crystal's directions and weights the slowest waves most.", "Cahill's model gives 1.09 W/(m K) at 300 K for the conductivity that its lattice would have as a glass, which is roughly the least that it could have.", "Slack's formula gives 2.4 W/(m K) at 300 K, for 18 atoms in the primitive cell and a Grüneisen parameter of 1.54, which is only guessed from Poisson's ratio, 0.26. No scattering of phonons was calculated.", "Each strained cell's stress is from a further run on its relaxed atoms, which was restarted until that stress changed by under 0.004 GPa."]}, "run_times": {"this_calculation": ["The learned potential PET-OMat, finite-difference Hessian to precondition DFT's relaxation, 5 runs (18 atoms): 12 to 13 s each on 4 vCPUs (AMD EPYC), summing to 61 s.", "VASP, r²SCAN relaxation in a fixed cell for the elastic constants, 5 runs (18 atoms, 5×5×5 k-mesh, spin-polarised): from 5.3 min (2 steps) to 25 min (3 steps) on 16 vCPUs (AMD EPYC), summing to 83 min.", "VASP, r²SCAN single point for the elastic constants, 5 runs (18 atoms, 5×5×5 k-mesh, spin-polarised, restarted until its stress was steady): 6.4 to 10 min each on 16 vCPUs, summing to 42 min.", "Together these used 33 vCPU-hours."]}}